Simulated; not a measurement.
{"formula": "LiZnP", "space_group": "F-43m", "property": "an insulator's quasiparticle gap, as photoemission measures it", "method": {"name": "G₀W₀, starting from the crystal as relaxed in r²SCAN", "program": "dft", "settings": {"start": "HSE06"}, "as_run": ["G₀W₀ from HSE06, by the DFT code, on the structure that r²SCAN relaxed in the DFT code, with the screening's full dependence on frequency and without spin–orbit coupling or phonons."], "by_quantity": ["band gap, least direct gap: G₀W₀ from HSE06"], "in_general": "One step of many-body perturbation theory corrects a starting functional's band edges for screened exchange and correlation. Excitons, phonons and spin–orbit coupling, which usually lower absorption edges, are left out. Started from r²SCAN it averaged 0.1 eV above 24 simple solids' measured gaps, and started from HSE06 0.3, scattering by 0.2. From r²SCAN, shallow filled d levels left gaps too narrow, by 1.4 eV in CuCl and 0.5 in ZnO, probably partly because our basis is incomplete. The DFT code calculates the quasiparticle levels. Our own scripts extrapolate them in plane waves and k-points, interpolate the corrections onto the crystal's denser bands, and for heavy atoms may estimate spin–orbit coupling from its effect in r²SCAN."}, "notes": ["G₀W₀ from HSE06, by the DFT code, on the structure that r²SCAN relaxed in the DFT code, with the screening's full dependence on frequency and without spin–orbit coupling or phonons."], "values": {"band_gap_by_G₀W₀_from_HSE06_in_eV": 2.27, "least_direct_gap_by_G₀W₀_from_HSE06_in_eV": 2.85, "excess_of_the_least_direct_gap_over_the_band_gap_by_G₀W₀_from_HSE06_in_eV": 0.58}, "structure": {"cell": {"a": 5.705}, "sites": [["Li", "4a", 0, 0, 0], ["Zn", "4b", 0.5, 0.5, 0.5], ["P", "4c", 0.25, 0.25, 0.25]], "relaxed_in": "r²SCAN", "starting_structure": "a measured one from the Crystallography Open Database"}, "notes_on_the_results": {"notes": ["Band gap by G₀W₀: 2.27 eV, indirect, from Γ to X. The least direct gap is 2.85 eV, at Γ.", "In HSE06, G₀W₀'s two edge states lie 1.88 eV apart. With bare exact exchange in place of HSE06's exchange and correlation they would lie 6.8 eV apart, so screening takes back 4.5 eV. The quasiparticles' weights Z are 0.79 at the top and 0.81 at the bottom.", "Convergence: 128 k-points, with the screening and the empty bands cut off at 100 eV, give an unconverged 2.04 eV. Extrapolating the mesh, from 64 and 128 points, changes that by +0.07 eV. Extrapolating the basis, by runs with harder PAW files and cutoffs of up to 600 eV on a coarser mesh, from r²SCAN, changes it by +0.16 eV. The numerical error is about ±0.08 eV, mostly from the k-mesh.", "Spin–orbit coupling changes r²SCAN's gap by under 0.02 eV."], "on_the_method": {"caveats": ["The numerical error is about ±0.08 eV, mostly from the k-mesh."], "uncertainty_of_the_calculation": {"band gap": "0.08 eV"}}}, "run_times": {"this_calculation": ["G₀W₀@HSE06 quasiparticle energies with their ground state, 2 runs (3 atoms, 115 bands, 100 eV screening cutoff): 8 s (4×4×4 k-mesh) and 11 s (128 k-points) on 4 vCPUs (AMD EPYC).", "G₀W₀@r²SCAN quasiparticle energies with their ground state, 4 runs (3 atoms, 2×2×2 k-mesh): from 4 s (115 bands, 100 eV screening cutoff) to 16 s (1,563 bands, 600 eV screening cutoff) on 4 vCPUs (AMD EPYC), summing to 32 s.", "r²SCAN single point with band energies (3 atoms, 6×6×6 k-mesh, bands at 9 k-points): 3 s on 4 vCPUs (AMD EPYC).", "r²SCAN+SOC single point with band energies (3 atoms, 6×6×6 k-mesh, with a search for the band edges over many further k-points): 4 s on 4 vCPUs (AMD EPYC).", "Together these used 3.9 vCPU-minutes."]}}